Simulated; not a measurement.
{"formula": "BaCuFeF7", "space_group": "C2", "property": "band gap", "method": {"name": "HSE06, without phonons or spin–orbit coupling", "program": "dft", "known_error": "In our tests on 44 magnetic insulators of 3d metals, HSE06 missed the measured gap, mostly an edge of absorption, by 0.7 eV on average, and was usually too wide."}, "notes": ["Whether the gap is direct is judged in the zone of the magnetic cell, which is twice as large as the crystal's primitive cell and folds its bands.", "Excitations within a partly filled d shell can absorb light far below this gap.", "The remaining notes are on the crystal's structure and ground state.", "r²SCAN+U can choose the wrong magnetic order, or give one to a crystal that really has none."], "values": {"band_gap_eV": 4.25, "gap_type": "direct", "least_direct_gap_eV": 4.25, "sizes_of_the_largest_moments_within_atomic_spheres_μB": {"Fe": 4.07, "Cu": 0.81, "F": 0.12}}, "structure": {"cell": {"a": 10.683, "b": 9.957, "c": 5.63, "beta": 118.78}, "sites": [["Ba", "2a", 0, 0, 0], ["Ba", "2b", 0, 0.3693, 0.5], ["Cu", "4c", 0.1844, 0.7856, 0.6278], ["Fe", "4c", 0.1919, 0.5752, 0.14], ["F", "2a", 0, 0.4901, 0], ["F", "2b", 0, 0.8645, 0.5], ["F", "4c", 0.1211, 0.6229, 0.7651], ["F", "4c", 0.1245, 0.1414, 0.7611], ["F", "4c", 0.131, 0.7375, 0.2373], ["F", "4c", 0.133, 0.2269, 0.2657], ["F", "4c", 0.2454, 0.48, 0.4767], ["F", "4c", 0.2504, 0.9062, 0.9729]], "relaxed_in": "r²SCAN+U (U = 2.5 eV on Fe)", "starting_structure": "a calculated one from the Alexandria database"}, "ground_state": {"method": "r²SCAN+U", "program": "dft", "energy_above_hull_meV_per_atom": 0, "band_gap_eV": 1.37, "magnetic_order": "antiferromagnetic"}, "run_times": {"this_property": ["HSE06 single point with band energies (40 atoms, 16 k-points, bands at 4 k-points, spin-polarised): 87 s on 32 vCPUs (AMD EPYC)."]}}